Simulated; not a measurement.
{"formula": "YGaSnBr6", "space_group": "P4_2nm", "property": "Bader charges", "method": {"name": "r²SCAN+rVV10, with Bader's analysis of the density", "program": "our DFT code", "known_error": "In our tests on over 100 crystals, our DFT code's and VASP's mean charges of an element differed by 0.01 e in the median, and by about 0.3 e at most, in perchlorates, where our DFT code's match a calculation with all the electrons."}, "notes": ["A Bader charge is not an oxidation state: in a salt it's usually smaller, and in an alloy it also counts how the atoms share the space.", "Our own script averages the atoms' charges, and gives any maximum of the density on a bond between two like atoms of a non-metal or metalloid to those atoms.", "The values leave out spin–orbit coupling.", "The remaining notes are on the crystal's structure and ground state.", "The gap of a halide in r²SCAN+rVV10 is typically 25 to 35% too narrow, by our tests."], "structure": {"cell": {"a": 6.945, "c": 12.977}, "sites": [["Y", "2a", 0, 0, 0], ["Ga", "2a", 0, 0, 0.3324], ["Sn", "2a", 0, 0, 0.6661], ["Br", "4c", 0.1904, 0.1904, 0.8383], ["Br", "4c", 0.1973, 0.1973, 0.1563], ["Br", "4c", 0.2171, 0.2171, 0.5024]], "relaxed_in": "r²SCAN+rVV10", "starting_structure": "a calculated one from the Alexandria database"}, "values": {"mean_charges_e": {"Y": 2.08, "Ga": 0.7, "Sn": 1.24, "Br": -0.67}, "mean_basin_volumes_Å3": {"Y": 15.0, "Ga": 23.0, "Sn": 23.6, "Br": 41.0}}, "ground_state": {"method": "r²SCAN+rVV10", "program": "our DFT code", "energy_above_hull_meV_per_atom": 78, "magnetic_order": "none"}, "run_times": {"this_property": ["Our DFT code, r²SCAN+rVV10 single point with Bader charges (18 atoms, 64 k-points): 47 s on 4 vCPUs (Intel Xeon)."]}}